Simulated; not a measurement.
{"material": "amorphous SiO₂/largely crystalline HfO₂ with an oxide layer of 50% In and 50% U", "family": "dipole layers between amorphous silica and largely crystalline hafnia", "design": {"dopant": "U", "codopant": "In", "share": 50}, "added_cations_1e14_per_cm2": {"In": 3.63, "U": 3.63}, "method": "Learned potentials made this structure. NEP89 quenched the two films, and PET-MAD relaxed them, and then, with every mass set to 25 u, melted the middle of the stack at 5000 K, held it at 3200 K for 4.5 ps, cooled it to 1400 K in 9 ps and then to 100 K, and relaxed it. r²SCAN at 500 eV (PAW, Γ point, dipole correction) then relaxed it for up to 12 steps, towards 0.12 eV/Å. Atoms tagged 0 stayed where the potentials put them, and those tagged 2 moved as one body. The undoped stacks' and crystalline oxides' values were calculated beforehand in the DFT code, with the same PAW files. A threshold shift is the vacuum step of a blank, which is the same stack with a layer of HfO₂, less this stack's.", "check_against_measurements": "This method missed its check: for six elements, differences between mean shifts were 0.32 V off, where 0.25 was allowed and predicting no change gives 0.44. That supports a large change's direction, and not its size. The other quantities are unchecked. No measured shift was compared for In. No measured shift was compared for U.", "limits": "There is no silicon channel, gate metal or fixed charge, and the layer was put at the interface by hand. The potentials have no explicit long-range electrostatics. PET-MAD's energies favour large dipoles more than r²SCAN's do, so it probably exaggerates differences between layers. The slab's free faces can set its gap. The melt's height is fixed by an assumed volume for each oxide, which the added thickness mostly repeats.", "note": "This is one small glass. Its step scatters from glass to glass by 0.6 to 1.2 V, depending on the layer, so only the mean of many is a prediction. A state's shares are as the DFT code divides it among the atoms, and another division would give other shares.", "zero_of_the_shifts": "The blank only adds HfO₂ to HfO₂, which should shift nothing, yet its vacuum step lies 0.26 ± 0.05 V from that of the stack with no layer, for an unknown cause. So the zero of these shifts is unsure by about that much, and those from the blank were mostly more negative than the measured ones. This layer's mean shift is negative from the blank and positive from the stack with no layer, so the calculation doesn't show which way it moves a threshold.", "threshold_shift_of_all_cells_V": {"mean": -0.14, "standard_error": 0.062, "cells": 125, "mean_from_the_stack_with_no_layer": 0.115}, "r2SCAN": {"vacuum_step_hafnia_less_silica_eV": -1.621, "slab_gap_eV": 1.744, "highest_filled_state_shares": {"Si": 0.02, "O": 0.88, "Hf": 0.01, "U": 0.09, "In": 0.01}, "lowest_empty_state_shares": {"Si": 0.0, "O": 0.12, "Hf": 0.01, "U": 0.88, "In": 0.0}, "threshold_shift_V": -0.291, "largest_force_left_eV_per_angstrom": 0.092, "dopants": {"In": {"effective_coordination_number": 4.87, "oxygen_bond_angstrom": 2.117, "share_of_its_oxygens_on_Si": 0.17, "share_of_its_oxygens_on_Hf": 0.67}, "U": {"effective_coordination_number": 4.92, "oxygen_bond_angstrom": 2.058, "share_of_its_oxygens_on_Si": 0.14, "share_of_its_oxygens_on_Hf": 0.57}}, "Si_O_Si_bridges": 45, "oxygens_on_one_Si": 6, "O_O_bonds": 0}, "structure_from_the_learned_potentials": {"cell_angstrom": [10.5, 10.5, 30.0], "elements": "Si Si O O O O Si Si O Si Si Si O O Si O O O O O Si Si Si O Si Si O O Si Si O Si O O O O O Si Si O O O O O O O O O O O Si O Si O O O Si O O O Si O O O O O O O O Si Si O O O O O O O O Hf Hf O Hf Hf O O Hf O O Hf Hf O O O Hf O O O O O O O Hf O O Hf Hf Hf Hf O O Hf Hf O O O Hf Hf O O O O O O Hf O O Hf Hf O O O O Hf O O Hf O O O Hf O Hf O O U O O O O O O In O In O O In U O O U O O U O In O O O", "tags": "01010001011101111101010101100000111011110001101110110101101000011001101012222211222222211221121212121111111222211221222111212212121221111122111111111111111111111111111111", "positions_angstrom": [[0.085, 1.847, 6.41], [0.965, 8.001, 9.386], [5.733, 1.923, 9.072], [1.373, 3.04, 11.312], [9.48, 2.924, 5.779], [9.494, 8.159, 6.35], [8.336, 3.964, 6.406], [3.447, 10.467, 12.049], [6.788, 7.422, 6.12], [2.952, 2.725, 11.223], [6.861, 2.057, 10.324], [6.173, 0.487, 13.074], [6.843, 3.628, 5.831], [3.252, 6.806, 11.897], [4.499, 7.659, 11.313], [6.368, 0.91, 14.635], [5.838, 7.252, 12.11], [4.282, 10.014, 17.137], [8.656, 5.58, 6.301], [8.508, 0.881, 18.949], [0.212, 9.227, 6.701], [0.262, 4.205, 11.21], [4.4, 2.756, 8.677], [9.603, 4.104, 12.355], [8.275, 7.118, 6.782], [8.735, 7.331, 9.857], [1.211, 8.244, 10.983], [4.267, 8.167, 5.338], [3.259, 9.254, 6.089], [3.869, 7.798, 8.457], [1.657, 8.867, 5.977], [5.261, 3.991, 6.092], [8.014, 2.786, 13.727], [7.957, 6.269, 10.792], [1.308, 9.094, 17.368], [4.216, 2.88, 5.467], [5.018, 6.054, 17.274], [0.68, 0.002, 13.503], [7.298, 6.576, 12.264], [3.636, 3.428, 9.926], [1.594, 2.156, 5.861], [10.28, 0.24, 6.214], [2.362, 7.375, 8.885], [4.822, 7.54, 9.732], [4.558, 0.283, 13.168], [8.092, 7.309, 8.402], [8.33, 1.676, 9.656], [3.216, 1.144, 10.967], [7.229, 3.471, 11.089], [3.715, 9.208, 7.659], [7.963, 3.828, 12.509], [8.661, 8.752, 10.695], [5.203, 6.975, 6.018], [7.238, 5.18, 13.044], [8.313, 3.641, 7.986], [9.872, 9.788, 12.857], [8.56, 9.038, 12.322], [0.012, 2.103, 8.011], [10.253, 6.933, 9.437], [4.516, 6.73, 7.457], [3.172, 1.799, 6.138], [5.078, 5.465, 5.392], [3.427, 1.845, 7.749], [0.991, 5.623, 11.434], [10.004, 3.868, 9.832], [3.462, 0.288, 5.581], [4.916, 3.97, 7.704], [7.223, 9.794, 12.785], [4.067, 9.202, 11.316], [9.313, 2.744, 8.88], [1.63, 7.011, 12.01], [0.502, 9.185, 8.319], [1.295, 4.025, 14.836], [4.37, 4.288, 22.849], [1.893, 2.533, 24.606], [4.702, 6.038, 24.66], [9.952, 2.531, 24.661], [1.893, 6.035, 24.607], [0.338, 0.938, 17.905], [1.698, 4.311, 20.463], [3.259, 9.535, 23.133], [7.142, 9.536, 24.605], [5.847, 7.784, 24.235], [0.596, 4.28, 24.236], [4.37, 0.786, 22.85], [1.842, 7.786, 22.648], [0.595, 7.782, 24.235], [2.944, 9.482, 20.964], [5.619, 7.97, 18.859], [0.598, 0.781, 24.236], [8.51, 9.534, 23.133], [7.406, 5.556, 16.599], [5.695, 4.156, 18.881], [9.622, 0.782, 22.848], [4.34, 2.562, 19.351], [7.092, 7.781, 22.648], [3.001, 2.635, 20.999], [1.893, 9.533, 24.606], [9.338, 8.911, 16.766], [7.144, 6.037, 24.608], [1.146, 7.316, 13.521], [0.47, 5.957, 20.892], [6.97, 4.19, 20.54], [3.157, 4.336, 19.033], [0.484, 4.668, 18.682], [4.294, 9.549, 19.31], [4.372, 6.092, 19.173], [3.259, 6.037, 23.134], [5.845, 0.784, 24.236], [4.701, 9.534, 24.66], [7.14, 2.533, 24.605], [9.63, 2.577, 18.616], [1.704, 7.72, 20.511], [9.953, 6.032, 24.658], [1.842, 4.284, 22.65], [8.122, 7.454, 18.792], [8.509, 2.531, 23.134], [8.51, 6.032, 23.133], [4.699, 2.538, 24.662], [3.125, 7.766, 19.08], [0.488, 2.602, 20.144], [0.427, 9.738, 20.184], [9.62, 4.28, 22.85], [8.259, 6.055, 21.026], [3.259, 2.536, 23.133], [7.092, 0.784, 22.649], [2.08, 6.578, 16.292], [5.844, 4.286, 24.237], [3.078, 3.17, 14.506], [7.09, 4.286, 22.65], [8.241, 2.508, 21.028], [1.842, 0.786, 22.649], [9.62, 7.783, 22.846], [6.902, 7.867, 20.519], [3.03, 0.84, 18.982], [2.986, 6.061, 20.963], [7.097, 0.781, 20.523], [9.977, 6.408, 16.087], [4.371, 7.786, 22.847], [9.952, 9.532, 24.66], [5.82, 4.222, 16.764], [8.231, 9.484, 20.914], [9.538, 5.978, 19.457], [0.233, 7.568, 19.005], [8.43, 4.244, 19.084], [5.841, 0.85, 16.704], [2.942, 1.483, 15.41], [9.918, 3.21, 16.687], [6.324, 1.236, 11.608], [4.569, 2.467, 17.286], [7.042, 2.442, 16.775], [6.914, 9.64, 17.039], [2.24, 0.416, 16.937], [8.368, 7.564, 13.002], [9.851, 2.91, 14.635], [0.503, 1.559, 13.696], [0.947, 9.796, 14.965], [1.658, 0.906, 20.568], [9.923, 9.539, 18.47], [5.663, 0.798, 18.962], [3.601, 3.158, 12.614], [6.894, 7.469, 16.88], [4.582, 4.135, 15.246], [5.755, 2.511, 20.793], [0.748, 7.833, 15.615], [6.207, 7.774, 15.239], [0.855, 4.845, 16.667], [5.788, 6.05, 20.607], [5.706, 9.569, 20.782], [2.023, 10.158, 12.699]]}, "structure_after_r2SCAN": {"cell_angstrom": [10.5, 10.5, 30.0], "elements": "Si Si O O O O Si Si O Si Si Si O O Si O O O O O Si Si Si O Si Si O O Si Si O Si O O O O O Si Si O O O O O O O O O O O Si O Si O O O Si O O O Si O O O O O O O O Si Si O O O O O O O O Hf Hf O Hf Hf O O Hf O O Hf Hf O O O Hf O O O O O O O Hf O O Hf Hf Hf Hf O O Hf Hf O O O Hf Hf O O O O O O Hf O O Hf Hf O O O O Hf O O Hf O O O Hf O Hf O O U O O O O O O In O In O O In U O O U O O U O In O O O", "tags": "01010001011101111101010101100000111011110001101110110101101000011001101012222211222222211221121212121111111222211221222111212212121221111122111111111111111111111111111111", "positions_angstrom": [[0.085, 1.847, 6.41], [0.961, 7.994, 9.374], [5.733, 1.923, 9.072], [1.382, 3.058, 11.336], [9.48, 2.924, 5.779], [9.494, 8.159, 6.35], [8.336, 3.964, 6.406], [3.403, 10.42, 11.993], [6.788, 7.422, 6.12], [2.94, 2.683, 11.191], [6.866, 2.057, 10.295], [6.143, 0.456, 12.991], [6.843, 3.628, 5.831], [3.243, 6.772, 11.887], [4.489, 7.621, 11.288], [6.328, 0.917, 14.541], [5.829, 7.229, 12.096], [4.285, 9.962, 17.038], [8.656, 5.58, 6.301], [8.523, 0.814, 18.834], [0.212, 9.227, 6.701], [0.251, 4.197, 11.222], [4.4, 2.756, 8.677], [9.596, 4.069, 12.375], [8.275, 7.118, 6.782], [8.744, 7.297, 9.843], [1.192, 8.227, 10.98], [4.267, 8.167, 5.338], [3.259, 9.254, 6.089], [3.869, 7.798, 8.457], [1.657, 8.867, 5.977], [5.261, 3.991, 6.092], [7.987, 2.746, 13.7], [7.97, 6.236, 10.787], [1.361, 9.057, 17.298], [4.216, 2.88, 5.467], [5.054, 6.032, 17.173], [0.649, -0.02, 13.446], [7.289, 6.552, 12.244], [3.625, 3.416, 9.922], [1.594, 2.156, 5.861], [10.28, 0.24, 6.214], [2.362, 7.375, 8.885], [4.833, 7.504, 9.719], [4.537, 0.226, 13.091], [8.092, 7.309, 8.402], [8.336, 1.668, 9.651], [3.14, 1.096, 10.919], [7.217, 3.463, 11.078], [3.715, 9.208, 7.659], [7.944, 3.805, 12.498], [8.652, 8.721, 10.667], [5.203, 6.975, 6.018], [7.234, 5.164, 13.037], [8.313, 3.641, 7.986], [9.843, 9.776, 12.801], [8.536, 9.014, 12.281], [0.012, 2.103, 8.011], [10.264, 6.906, 9.423], [4.516, 6.73, 7.457], [3.172, 1.799, 6.138], [5.078, 5.465, 5.392], [3.427, 1.845, 7.749], [0.942, 5.627, 11.481], [9.996, 3.861, 9.847], [3.462, 0.288, 5.581], [4.916, 3.97, 7.704], [7.199, 9.764, 12.743], [4.008, 9.151, 11.259], [9.313, 2.744, 8.88], [1.629, 7.005, 12.004], [0.502, 9.185, 8.319], [1.323, 3.984, 14.761], [4.397, 4.253, 22.735], [1.92, 2.498, 24.492], [4.729, 6.003, 24.546], [9.979, 2.496, 24.547], [1.92, 6.0, 24.493], [0.37, 0.864, 17.904], [1.716, 4.288, 20.358], [3.286, 9.5, 23.019], [7.169, 9.502, 24.491], [5.874, 7.749, 24.121], [0.622, 4.245, 24.122], [4.396, 0.751, 22.735], [1.869, 7.751, 22.534], [0.622, 7.746, 24.121], [2.973, 9.453, 20.851], [5.651, 7.94, 18.748], [0.625, 0.746, 24.122], [8.537, 9.499, 23.019], [7.408, 5.546, 16.452], [5.702, 4.129, 18.79], [9.649, 0.747, 22.734], [4.364, 2.53, 19.26], [7.119, 7.746, 22.534], [3.024, 2.609, 20.883], [1.92, 9.498, 24.492], [9.384, 8.868, 16.718], [7.171, 6.002, 24.494], [1.199, 7.346, 13.536], [0.488, 5.935, 20.773], [6.991, 4.156, 20.432], [3.164, 4.299, 18.91], [0.494, 4.63, 18.589], [4.314, 9.511, 19.215], [4.382, 6.044, 19.083], [3.285, 6.002, 23.02], [5.872, 0.749, 24.122], [4.728, 9.499, 24.546], [7.167, 2.498, 24.491], [9.627, 2.533, 18.551], [1.725, 7.692, 20.41], [9.98, 5.997, 24.544], [1.869, 4.249, 22.536], [8.137, 7.418, 18.674], [8.536, 2.496, 23.02], [8.536, 5.997, 23.019], [4.726, 2.503, 24.547], [3.151, 7.729, 18.988], [0.501, 2.578, 20.059], [0.465, 9.673, 20.149], [9.647, 4.245, 22.735], [8.284, 6.024, 20.905], [3.286, 2.502, 23.019], [7.119, 0.748, 22.535], [2.077, 6.543, 16.302], [5.871, 4.25, 24.123], [3.115, 3.143, 14.437], [7.116, 4.251, 22.536], [8.275, 2.463, 20.883], [1.869, 0.752, 22.534], [9.647, 7.748, 22.732], [6.927, 7.821, 20.416], [3.047, 0.809, 18.887], [3.014, 6.017, 20.847], [7.106, 0.743, 20.414], [10.024, 6.365, 16.044], [4.398, 7.751, 22.733], [9.979, 9.497, 24.546], [5.863, 4.206, 16.668], [8.275, 9.436, 20.765], [9.552, 5.944, 19.338], [0.246, 7.557, 18.907], [8.442, 4.216, 18.972], [5.799, 0.823, 16.585], [2.986, 1.439, 15.325], [9.962, 3.123, 16.623], [6.314, 1.214, 11.554], [4.569, 2.444, 17.192], [7.044, 2.37, 16.7], [6.93, 9.622, 16.862], [2.248, 0.405, 16.861], [8.356, 7.548, 12.981], [9.85, 2.9, 14.549], [0.488, 1.539, 13.617], [0.858, 9.796, 14.931], [1.668, 0.878, 20.465], [9.916, 9.503, 18.452], [5.676, 0.759, 18.855], [3.654, 3.063, 12.568], [6.859, 7.469, 16.788], [4.649, 4.083, 15.146], [5.782, 2.469, 20.692], [0.778, 7.826, 15.61], [6.186, 7.73, 15.145], [0.879, 4.78, 16.587], [5.808, 6.017, 20.5], [5.733, 9.532, 20.68], [2.007, 10.106, 12.694]]}, "run_times": ["melt and quench of 2 cells with the learned potential PET-MAD, 64 runs (170 atoms): 2,720 to 5,560 s each on 4 vCPUs (AMD EPYC, Intel Xeon).", "r²SCAN relaxation, 128 runs (170 atoms): 458 to 3,159 s each on 16 vCPUs (AMD EPYC, Intel Xeon).", "HSE06 single point, 4 runs (170 atoms): 828 to 1,350 s each on 16 vCPUs (AMD EPYC, Intel Xeon)."]}